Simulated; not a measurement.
{"formula": "WO(AsO4)", "space_group": "C2/c", "property": "relaxed structure and formation energy", "method": {"name": "r²SCAN+U (U = 3 eV on W)", "program": "dft", "known_error": "On oxides and halides with a U in our tests, it missed measured formation enthalpies by 0.03 eV per atom and volumes by 1% on average. Its competing phases and elements may have used one too. Put on one zero, their energies agreed within 0.13 meV per atom in nine of ten, but about one magnetic run in fifty ended in another state."}, "notes": ["A learned potential took the relaxation's first steps, and DFT finished it. No distortion of lower symmetry was looked for, except any that an order of spins or orbitals brings, so the crystal may be unstable against one.", "The values with spin–orbit coupling rest on a further run, with no atom moved and the spins started along c. All the others leave it out.", "The hull is built from a list of measured and predicted phases of these elements, in the same method. Most of those were relaxed by a learned potential and then loosely by DFT, which in a few left the potential's cell as it was.", "The energies of the metals with a U, and of O₂, F₂ and Cl₂, each have a shift that is fitted to measured formation enthalpies.", "A label such as O1 counts that element's sites, in the structure's order.", "The formation energy is relative to W's fitted energy, black As (not its usual form) and O₂'s fitted energy.", "The formation energy isn't corrected for spin–orbit coupling.", "The gap in r²SCAN+U may be too narrow, but a U on Mo or W can also open a gap in a crystal that is really a metal.", "The magnetic orders were compared without spin–orbit coupling, which is strong on W, and can change which is lowest.", "r²SCAN+U can choose the wrong magnetic order, or give one to a crystal that really has none.", "A U can give moments to a compound with one d electron that really has none, as it does the metal SrVO₃, and VO₂, whose ions really pair."], "caution": "Some of these results are doubtful; see the notes after them.", "values": {"formation_energy_eV_per_atom": -1.742, "energy_above_hull_meV_per_atom": 88, "band_gap_eV": 1.25, "gap_is_direct": false, "least_direct_gap_eV": 1.32, "density_g_per_cm3": 6.13, "volume_Å3_per_atom": 13.1, "magnetic_order": "antiferromagnetic", "kind_of_order_is_decided_in_this_method": true, "net_moment_μB_per_formula_unit": 0.0, "band_gap_with_spin_orbit_eV": 1.2, "dimensions_of_bonding": 3, "is_polar": false, "nearest_neighbours_Å": {"As–O": 1.68, "W–O": 1.89}, "neighbours": {"W": "6 O (2 at 1.89, 2 at 1.99 and 2 at 2.00 Å) [WO₆ octahedron]", "As": "4 O (2 at 1.68 and 2 at 1.69 Å) [AsO₄ tetrahedron, angles 104 to 112°]", "O1": "2 W at 1.89 Å (156° apart)", "O2": "1 As at 1.69 Å and 1 W at 2.00 Å (As–O–W 137°)", "O3": "1 As at 1.68 Å and 1 W at 1.99 Å (As–O–W 136°)"}, "shortest_distances_of_other_pairs_Å": {"W–W": 3.71}, "lowest_mixture_of_other_formulas": [{"formula": "WO3", "space_group": "Pbcn", "share_of_atoms": 0.571, "formation_energy_eV_per_atom": -2.2, "structure_is_from": "the Materials Project"}, {"formula": "AsO2", "space_group": "Pnma", "share_of_atoms": 0.429, "formation_energy_eV_per_atom": -1.337, "structure_is_from": "the Materials Project"}], "energy_above_that_mixture_meV_per_atom": 88}, "structure": {"cell": {"a": 7.655, "b": 7.488, "c": 7.416, "beta": 120.37}, "sites": [["W", "4a", 0, 0, 0], ["As", "4e", 0, 0.3862, 0.25], ["O", "4e", 0, 0.9478, 0.25], ["O", "8f", 0.0261, 0.259, 0.4499], ["O", "8f", 0.1996, 0.4749, 0.8403]], "relaxed_in": "r²SCAN+U (U = 3 eV on W)", "before_relaxation": {"source": "a calculated one from the Alexandria database", "space_group": "C2/c", "cell": {"a": 7.754, "b": 7.78, "c": 7.556, "beta": 120.2}, "sites": [["W", "4a", 0, 0, 0], ["As", "4e", 0, 0.3781, 0.25], ["O", "4e", 0, 0.9483, 0.25], ["O", "8f", 0.0197, 0.2547, 0.4479], ["O", "8f", 0.1981, 0.483, 0.8412]]}}, "notes_on_the_results": {"notes": ["Through its 6 O, W shares corners with 2 W (W–O–W 156°) and 4 As. Through its 4 O, As shares corners with 4 W.", "Another structure of this formula, one built by analogy with a form of WPO₅, in space group Pna2_1, lies 12 meV per atom above the crystal.", "Occupations of the d shells' natural orbitals, out of 1 for each spin, with U = 3 eV on W: W, majority 0.96, 0.37, 0.33, 0.29, 0.28 and minority 0.35, 0.33, 0.27, 0.25, 0.18.", "The electrons with a U may settle in several states, and this is the lowest that a search found in this cell.", "The band gap is indirect, from the zone-boundary point k = (0.5, 0.5, −0.5) to the zone-boundary point k = (0.5, 0.5, 0). The least direct gap lies at the zone-boundary point k = (0.5, 0.5, 0). Here k is in the reciprocal axes of the conventional cell."]}, "run_times": {"relaxation_and_ground_state": ["The learned potential PET-MAD, first guess at the structure, which DFT may not use (14 atoms): 13 s on 4 vCPUs (Intel Xeon).", "r²SCAN+U single point, 5 runs (14 atoms): from 9 s to 18 s (both of those: 45 k-points, spin-polarised) on 4 vCPUs (AMD EPYC), summing to 55 s.", "r²SCAN+U single point, 14 runs (spin-polarised): from 11 s (14 atoms, 128 k-points, light settings) to 26 s (28 atoms, 64 k-points, light settings) on 16 vCPUs (AMD EPYC), summing to 3.8 min.", "r²SCAN+U search for the lowest filling of the orbitals, 2 runs (14 atoms, 18 k-points, spin-polarised, light settings): 12 s to 3.1 min each on 4 vCPUs (AMD EPYC).", "r²SCAN+U relaxation (14 atoms, 100 k-points, spin-polarised, 7 steps): 21 s on 16 vCPUs (AMD EPYC).", "r²SCAN+U single point with band energies, 3 runs (14 atoms, 200 k-points, spin-polarised): from 19 s (bands at 59 k-points) to 23 s (bands at 152 k-points) on 16 vCPUs (AMD EPYC), summing to 62 s.", "r²SCAN+U single point with band energies (14 atoms, 32 k-points, bands at 16 k-points, spin-polarised): 13 s on 4 vCPUs (AMD EPYC).", "r²SCAN+U+SOC single point with band energies (14 atoms, 32 k-points, bands at 16 k-points): 49 s on 16 vCPUs (AMD EPYC).", "Together these used 1.9 vCPU-hours."]}}